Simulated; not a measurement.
{"fragment": "Mo(CH2CHCHCH2)2(CH2CHCHCH)", "formula": "MoC12H17", "face": "Mo(110)", "about": "Part of a network of reactions for the thermal atomic layer deposition of Mo on itself. The slab was cut from the crystal at rev-vdW-DF2's lattice (a = 3.149 Å), and is 6.7 Å thick, with its lowest 50% of atoms held. In rev-vdW-DF2's tests of this slab with Cl, CO and an adatom, a finer k-mesh than the energies' moved an energy of adsorption by up to 0.03 eV (1.5%), a wider cell (where the site was the same) by 0.02 eV (0.8%), and more held layers by 0.02 eV (0.9%), where the percentages are of those energies' mean size. ", "method": "Plane-wave PAW DFT. rev-vdW-DF2 made the structures and vibrations, from starts that learned potentials proposed, and r²SCAN+rVV10, optB88-vdW and RPBE are single points on those structures. optB88-vdW is close kin to rev-vdW-DF2, so their agreement shows little, and RPBE has no dispersion, so it binds large fragments too weakly. A star marks what is adsorbed. Each fragment is alone in its cell on a clean face, where a film that grows is crowded and rough. Energies are electronic, with no zero-point energy unless they say so. The slab is Mo100, with its lowest 50 atoms held, in a cell of 1.75 nm² by 25 Å, with a dipole correction. Its k-mesh is 2×2 shifted for structures and 3×3 for energies, which are extrapolated from a Gaussian smearing of 0.2 eV. Each energy had a search for lower electronic states. rev-vdW-DF2's also tested for a magnet, and the other methods have spin only where it found one. Free molecules and solids were relaxed in rev-vdW-DF2 too, in cells and meshes of their own, and each method has one cutoff for them and the slab. Atoms count as bonded within 1.22 times the sum of their covalent radii plus 0.1 Å, and hollows of different stacking aren't told apart. Wavenumbers are with the slab held still, so by the reduced mass the stretch of a bond to one of its atoms is too low, by up to about half where that atom is much the lighter.", "search": "The learned potential PET-MAD relaxed 112 starts, which were made by docking it at random sites. It then tried 96 changes to the lowest. Another learned potential relaxed 144 more starts. DFT relaxed 3 of the proposed structures. Its state came from none of those searches' starts, but from a second search or a saddle's descent.", "known_errors": ["Against 9 binding energies of H, O and small molecules on Ru, Rh and Ir, derived from measurements, the mean absolute error was 0.33 eV (29% of the mean size) in rev-vdW-DF2, 0.49 (43%) in r²SCAN+rVV10, 0.33 (29%) in optB88-vdW and 0.29 (25%) in RPBE. In rev-vdW-DF2, all of them were too strong. RPBE's error is mostly that of NH₃ and two alkanes, which it binds too weakly or not at all. In rev-vdW-DF2, 7 differences between them of over 0.2 eV (0.61 on average) were 25% off, and 100% had the right sign. So rev-vdW-DF2 missed our pass mark (0.2 eV and 25%, with differences under 50% off and 85% right in sign). Trends between faces are barely tested. No measured case had a halogen, a precursor or a large ligand, or was on Mo or a compound.", "In all 26 whole reactions that were checked against tabulated enthalpies (of metal halides, carbonyls and RuO₄), all four methods put the way from the gaseous precursor to the film too far uphill, by a mean 1.6 to 1.9 eV a molecule (47% to 57% of the mean size). Their spread doesn't show this error, and how it's shared among the steps is unknown.", "A random 75 early fragments were searched again, about three times as hard and from another seed. In rev-vdW-DF2 that found a state over 0.1 eV lower (3% of a mean formation energy) in 6 of them, by at most 0.8 eV. The larger ones among them had had about 50 to 65 starts on PET-MAD, where later ones have 112."], "first_starts_that_became_something_else_on_PET-MAD": {"Mo(CH2CHCHCH2)(CH2CHCCH2)(CH2CHCHCH)* + H*": 8, "Mo(CH2CHCHCH2)(CH2CHCHCH)2* + H*": 8, "Mo(CH2CHCHCH2)2(CHCHCHCH)* + H*": 3, "Mo(CH2CHCHCH2)(CH2CHCHCH)* + CH2CHCHCH2*": 2, "others": 10}, "formation_energy_eV": {"reaction": "Mo(solid) + 12 CH4(g) → Mo(CH2CHCHCH2)2(CH2CHCHCH)* + 15.5 H2(g)", "rev-vdW-DF2": 6.89, "r²SCAN+rVV10": 7.75, "optB88-vdW": 7.27, "RPBE": 12.13, "range": "5.24 eV, 62% of their mean size (0.86 eV without RPBE)", "signs": "agree"}, "in_rev-vdW-DF2": {"bonded": "Mo to 4 Mo; C to 1 Mo (×6); C to 3 Mo (×3); H to 1 Mo (×3); C to 2 Mo (×3)", "bonds_to_the_slab_Å": {"Mo1–Mo(s)": [2.41, 2.56, 2.86, 2.95], "C2–Mo(s)": [2.34], "C5–Mo(s)": [2.36, 2.46, 2.61], "H6–Mo(s)": [2.06], "C7–Mo(s)": [2.17], "C9–Mo(s)": [2.36, 2.38, 2.43], "H11–Mo(s)": [2.09], "C12–Mo(s)": [2.26], "C15–Mo(s)": [2.4, 2.52], "C17–Mo(s)": [2.16], "C19–Mo(s)": [2.37, 2.38, 2.47], "H20–Mo(s)": [2.15], "C22–Mo(s)": [2.27, 2.42], "C24–Mo(s)": [2.26], "C26–Mo(s)": [2.41, 2.43], "C28–Mo(s)": [2.27]}, "own_bonds_Å": {"Mo1–C2": 2.43, "C2–C5": 1.5, "C5–H6": 1.15, "C5–C7": 1.45, "C7–C9": 1.47, "C9–H11": 1.15, "Mo1–C12": 2.34, "Mo1–H13": 2.04, "C12–H13": 1.15, "C12–C15": 1.49, "C15–C17": 1.46, "C17–C19": 1.47, "C19–H20": 1.14, "Mo1–C22": 2.35, "C22–C24": 1.44, "C24–C26": 1.47, "Mo1–C28": 2.31, "C26–C28": 1.48, "Mo1–H30": 2.06, "C28–H30": 1.14}, "bader_charge_e": -3.08, "bader_charges_e": {"Mo1": 0.72, "C2": -0.34, "C5": -0.29, "C7": -0.17, "C9": -0.42, "C12": -0.35, "C15": -0.25, "C17": -0.18, "C19": -0.41, "C22": -0.56, "C24": -0.19, "C26": -0.28, "C28": -0.36}, "work_function_eV": {"clean": 4.84, "with_it": 3.9}, "d_band_centre_of_the_bonded_atoms_when_clean_eV": -0.2, "largest_move_of_a_slab_atom_Å": 0.17, "wavenumbers_cm-1": "104 129 137 151 171 208 213 223 234 244 271 276 289 299 314 330 345 347 360 368 393 419 441 447 483 501 516 533 553 582 607 614 648 660 690 696 706 717 833 853 857 864 883 884 969 972 1002 1005 1016 1028 1037 1053 1057 1064 1084 1087 1102 1103 1123 1153 1159 1160 1220 1240 1248 1281 1285 1300 1310 1321 1351 1353 1368 2394 2406 2447 2488 2515 2724 2732 2761 2796 2835 2937 2968 2969 2986 3012 3033 3050", "poses_and_their_eV_above_it_on_the_structures_mesh": [["Mo to 4 Mo; C to 1 Mo (×6); C to 3 Mo (×3); H to 1 Mo (×3); C to 2 Mo (×3)", 0.0], ["Mo to 4 Mo; C to 1 Mo (×5); C to 3 Mo (×3); H to 1 Mo (×3); C to 2 Mo (×4)", 0.23], ["Mo to 4 Mo; C to 1 Mo (×3); C to 3 Mo (×2); H to 1 Mo (×5); C to 2 Mo (×5)", 0.7]], "structure_Å": "Mo1 0.00 0.00 1.97; C2 -1.28 -2.02 2.40; H3 -0.57 -1.94 3.26; H4 -2.27 -1.69 2.75; C5 -1.30 -3.43 1.91; H6 -2.33 -3.92 2.03; C7 -0.22 -4.34 2.23; H8 0.55 -4.06 2.95; C9 -0.32 -5.74 1.77; H10 0.47 -6.38 2.23; H11 -1.34 -6.22 2.03; C12 1.96 -1.21 2.40; H13 1.61 -0.42 3.15; H14 1.85 -2.19 2.88; C15 3.37 -0.87 2.06; H16 3.64 0.18 2.31; C17 4.47 -1.81 2.24; H18 5.33 -1.54 2.85; C19 4.29 -3.20 1.80; H20 3.30 -3.69 2.09; H21 5.11 -3.86 2.19; C22 0.66 2.26 1.99; H23 1.59 2.55 2.51; C24 -0.45 3.14 2.23; H25 -0.35 4.02 2.89; C26 -1.80 2.60 2.00; H27 -2.65 3.29 2.28; C28 -1.95 1.18 2.38; H29 -2.95 0.82 2.61; H30 -1.28 0.94 3.27; Mo(s) -0.92 -1.54 0.14; Mo(s) -1.89 1.08 0.11; Mo(s) 1.82 -1.46 0.16; Mo(s) 0.94 1.12 0.05; Mo(s) -2.76 -4.01 0.02; Mo(s) 0.04 -4.12 0.08; Mo(s) -1.76 -6.63 0.03; Mo(s) 0.99 -6.67 0.01; Mo(s) 4.56 -1.55 0.09; Mo(s) 2.79 -4.04 0.03; Mo(s) 5.55 -4.13 0.01; Mo(s) 0.07 3.63 0.09; Mo(s) -2.76 3.64 0.05"}, "run_times": ["a search for a fragment's poses with the learned potential PET-MAD (130 atoms): 1,454 s on 16 vCPUs (AMD EPYC).", "relaxations with a learned potential, and not DFT (130 atoms): 24 s on one shared H100.", "rev-vdW-DF2 relaxation of a slab, 4 runs (100 to 130 atoms): 112 to 1,188 s each on 16 vCPUs (AMD EPYC, Intel Xeon).", "rev-vdW-DF2 single point on a slab, with a search for lower electronic states, 3 runs (100 to 130 atoms): 64 to 810 s each on 16 vCPUs (AMD EPYC).", "r²SCAN+rVV10 single point on a slab, with a search for lower electronic states, 2 runs (100 to 130 atoms): 253 to 602 s each on 16 vCPUs (AMD EPYC, Intel Xeon).", "optB88-vdW single point on a slab, with a search for lower electronic states, 2 runs (100 to 130 atoms): 78 to 135 s each on 16 vCPUs (AMD EPYC).", "RPBE single point on a slab, with a search for lower electronic states, 2 runs (100 to 130 atoms): 63 to 117 s each on 16 vCPUs (AMD EPYC).", "rev-vdW-DF2 force constants of an adsorbate by finite differences in the DFT code, 5 runs (130 atoms): 1,202 to 5,012 s each on 16 vCPUs (AMD EPYC, Intel Xeon)."]}